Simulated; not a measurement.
{"fragment": "CH2CHCH", "formula": "C3H4", "face": "RuAl(100)", "about": "Part of a network of reactions for the thermal atomic layer deposition of RuAl on itself. The slab was cut from the crystal at rev-vdW-DF2's lattice (a = 2.993 Å), and is 8.8 Å thick, with its lowest 57% of atoms held and Al outermost. In rev-vdW-DF2 it had the lowest surface energy of 8 endings of 5 low-index faces that aren't polar, each in its smallest cell, at chemical potentials midway between those of the film's equilibria with its two neighbouring solids. In rev-vdW-DF2's tests of this slab with Cl, CO and an adatom, a finer k-mesh than the energies' moved an energy of adsorption by up to 0.02 eV (0.9%), a wider cell (where the site was the same) by 0.02 eV (0.9%), and more held layers by 0.02 eV (1.2%), where the percentages are of those energies' mean size.", "method": "Plane-wave PAW DFT. rev-vdW-DF2 made the structures and vibrations, from starts that learned potentials proposed, and r²SCAN+rVV10, optB88-vdW and RPBE are single points on those structures. optB88-vdW is close kin to rev-vdW-DF2, so their agreement shows little, and RPBE has no dispersion, so it binds large fragments too weakly. A star marks what is adsorbed. Each fragment is alone in its cell on a clean face, where a film that grows is crowded and rough. Energies are electronic, with no zero-point energy unless they say so. The slab is Al48Ru36, with its lowest 48 atoms held, in a cell of 1.07 nm² by 25 Å, with a dipole correction. Its k-mesh is 2×2 shifted for structures and 3×3 for energies, which are extrapolated from a Gaussian smearing of 0.2 eV. Each energy had a search for lower electronic states. rev-vdW-DF2's also tested for a magnet, and the other methods have spin only where it found one. Free molecules and solids were relaxed in rev-vdW-DF2 too, in cells and meshes of their own, and each method has one cutoff for them and the slab. Atoms count as bonded within 1.22 times the sum of their covalent radii plus 0.1 Å, and hollows of different stacking aren't told apart. Wavenumbers are with the slab held still, so by the reduced mass the stretch of a bond to one of its atoms is too low, by up to about half where that atom is much the lighter.", "search": "The learned potential PET-MAD relaxed 112 starts, which were made by docking it at random sites. It then tried 64 changes to the lowest. Another learned potential relaxed 144 more starts. DFT relaxed 3 of the proposed structures.", "known_errors": ["Against 9 binding energies of H, O and small molecules on Ru, Rh and Ir, derived from measurements, the mean absolute error was 0.33 eV (29% of the mean size) in rev-vdW-DF2, 0.49 (43%) in r²SCAN+rVV10, 0.33 (29%) in optB88-vdW and 0.29 (25%) in RPBE. In rev-vdW-DF2, all of them were too strong. RPBE's error is mostly that of NH₃ and two alkanes, which it binds too weakly or not at all. In rev-vdW-DF2, 7 differences between them of over 0.2 eV (0.61 on average) were 25% off, and 100% had the right sign. So rev-vdW-DF2 missed our pass mark (0.2 eV and 25%, with differences under 50% off and 85% right in sign). Trends between faces are barely tested. No measured case had a halogen, a precursor or a large ligand, or was on Mo or a compound.", "A random 75 early fragments were searched again, about three times as hard and from another seed. In rev-vdW-DF2 that found a state over 0.1 eV lower (3% of a mean formation energy) in 6 of them, by at most 0.8 eV. The larger ones among them had had about 50 to 65 starts on PET-MAD, where later ones have 112."], "first_starts_that_became_something_else_on_PET-MAD": {"cyclo[CH2CHCH]*": 1}, "formation_energy_eV": {"reaction": "3 CH4(g) → CH2CHCH* + 4 H2(g)", "rev-vdW-DF2": 2.93, "r²SCAN+rVV10": 3.48, "optB88-vdW": 2.81, "RPBE": 3.68, "range": "0.87 eV, 27% of their mean size (0.67 eV without RPBE)", "signs": "agree"}, "in_rev-vdW-DF2": {"bonded": "C to 2 Al; C to 1 Al", "bonds_to_the_slab_Å": {"C1–Al(s)": [2.07, 2.31], "C5–Al(s)": [2.1]}, "own_bonds_Å": {"C1–H2": 1.1, "C1–C3": 1.39, "C3–H4": 1.1, "C3–C5": 1.47, "C5–H6": 1.1, "C5–H7": 1.1}, "bader_charge_e": -1.62, "bader_charges_e": {"C1": -0.91, "H2": -0.02, "C3": -0.1, "H4": 0.0, "C5": -0.55, "H6": -0.03, "H7": -0.01}, "work_function_eV": {"clean": 3.36, "with_it": 3.63}, "largest_move_of_a_slab_atom_Å": 0.31, "poses_and_their_eV_above_it_on_the_structures_mesh": [["C to 2 Al; C to 1 Al", 0.0], ["C to 1 Al (×2)", 0.05], ["C to 3 Al and 1 Ru; H to 1 Al; C to 1 Al (×2)", 0.46]], "structure_Å": "C1 0.00 0.00 1.87; H2 -0.92 0.44 2.30; C3 0.29 -1.25 2.42; H4 -0.47 -1.68 3.09; C5 1.46 -2.10 2.20; H6 2.41 -1.54 2.29; H7 1.49 -2.94 2.91; Al(s) 0.72 1.07 0.25; Al(s) -0.86 -1.18 0.08; Al(s) 1.56 -2.81 0.23"}, "run_times": ["a search for a fragment's poses with the learned potential PET-MAD (91 atoms): 635 s on 16 vCPUs (AMD EPYC).", "relaxations with a learned potential, and not DFT (91 atoms): 23 s on one shared H100.", "rev-vdW-DF2 relaxation of a slab, 4 runs (84 to 91 atoms): 28 to 92 s each on 16 vCPUs (AMD EPYC).", "rev-vdW-DF2 single point on a slab, with a search for lower electronic states, 4 runs (84 to 91 atoms): 19 to 342 s each on 16 vCPUs (AMD EPYC).", "r²SCAN+rVV10 single point on a slab, with a search for lower electronic states, 2 runs (84 to 91 atoms): 89 to 180 s each on 16 vCPUs (AMD EPYC).", "optB88-vdW single point on a slab, with a search for lower electronic states, 2 runs (84 to 91 atoms): 42 to 52 s each on 16 vCPUs (AMD EPYC).", "RPBE single point on a slab, with a search for lower electronic states, 2 runs (84 to 91 atoms): 21 to 36 s each on 16 vCPUs (AMD EPYC).", "rev-vdW-DF2 force constants of an adsorbate by finite differences in the DFT code, 2 runs (91 atoms): 274 to 413 s each on 16 vCPUs (AMD EPYC)."]}